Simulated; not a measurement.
{"step": "Zr(MeCp)* → Zr* + (MeCp)*", "abbreviations": {"MeCp": "methylcyclopentadienyl, C6H7"}, "face": "ZrSi₂(021)", "about": "Part of a network of reactions for the thermal atomic layer deposition of ZrSi2 on itself. The slab was cut from the crystal at rev-vdW-DF2's lattice (a = 3.698, b = 14.789, c = 3.674 Å), and is 8.9 Å thick, with its lowest 56% of atoms held and Si outermost. In rev-vdW-DF2 it had the lowest surface energy, by only 2.8%, of 36 endings of 9 low-index faces that aren't polar, each in its smallest cell, at chemical potentials midway between those of the film's equilibria with its two neighbouring solids. In rev-vdW-DF2's tests of this slab with Cl, CO and an adatom, a finer k-mesh than the energies' moved an energy of adsorption by up to 0.02 eV (1.3%), a wider cell (where the site was the same) by 0.03 eV (2.3%), and more held layers by 0.10 eV (7.1%), where the percentages are of those energies' mean size. By rev-vdW-DF2's static energies this ending would take up more Si even at the film's Si-poor limit, so a lone fragment here binds to a face that would probably be partly covered.", "method": "Plane-wave PAW DFT in our DFT code. rev-vdW-DF2 made the structures and vibrations, from starts that learned potentials proposed, and r²SCAN+rVV10, optB88-vdW and RPBE are single points on those structures. optB88-vdW is close kin to rev-vdW-DF2, so their agreement shows little, and RPBE has no dispersion, so it binds large fragments too weakly. A star marks what is adsorbed. Each fragment is alone in its cell on a clean face, where a film that grows is crowded and rough. Energies are electronic, with no zero-point energy unless they say so. The slab is Zr18Si36, with its lowest 30 atoms held, in a cell of 0.92 nm² by 27.5 Å, with a dipole correction. Its k-mesh is 2×2 shifted for structures and 3×3 for energies, which are extrapolated from a Gaussian smearing of 0.2 eV. Each energy had a search for lower electronic states. rev-vdW-DF2's also tested for a magnet, and the other methods have spin only where it found one. Reactants and products are each at their lowest found, and apart, from runs that aren't among those timed here.", "search": "The learned potential PET-MAD began 64 scans, and refined the lowest.", "known_errors": ["Against 9 binding energies of H, O and small molecules on Ru, Rh and Ir, derived from measurements, the mean absolute error was 0.33 eV (29% of the mean size) in rev-vdW-DF2, 0.49 (43%) in r²SCAN+rVV10, 0.33 (29%) in optB88-vdW and 0.29 (25%) in RPBE. In rev-vdW-DF2, all of them were too strong. RPBE's error is mostly that of NH₃ and two alkanes, which it binds too weakly or not at all. In rev-vdW-DF2, 7 differences between them of over 0.2 eV (0.61 on average) were 25% off, and 100% had the right sign. So rev-vdW-DF2 missed our pass mark (0.2 eV and 25%, with differences under 50% off and 85% right in sign). Trends between faces are barely tested. No measured case had a halogen, a precursor or a large ligand, or was on Mo or a compound.", "In all 26 whole reactions that were checked against tabulated enthalpies (of metal halides, carbonyls and RuO₄), all four methods put the way from the gaseous precursor to the film too far uphill, by a mean 1.6 to 1.9 eV a molecule (47% to 57% of the mean size). Their spread doesn't show this error, and how it's shared among the steps is unknown.", "A random 162 steps were searched again on PET-MAD alone, about three times as hard and from another seed. In rev-vdW-DF2 its top was over 0.1 eV lower (about 14% of a typical barrier) in 24, and that much higher in 11. Only 10 of the lower ones were converged saddles that lead to the products, and those were at most 0.5 eV lower.", "As a test of the program alone, VASP made r²SCAN+rVV10 single points on the same structures for 1099 steps of smaller fragments without spin. Its barriers differed from our DFT code's by a mean 0.004 eV (0.6% of their mean size), and by at most 0.03."], "outcome": "Its barrier is unknown, which doesn't show that the step is slow. DFT converged no saddle on the lowest proposed path, and gave no sound estimate of its top.", "reaction_energy_eV": {"rev-vdW-DF2": 1.82, "r²SCAN+rVV10": 1.9, "optB88-vdW": 1.85, "RPBE": 2.1, "range": "0.28 eV, 15% of their mean size (0.08 eV without RPBE)", "signs": "agree"}, "run_times": ["a search for a fragment's poses with the learned potential PET-MAD (68 atoms): 355 s on 16 vCPUs (Intel Xeon).", "a search for a step's saddles with the learned potential PET-MAD (68 atoms): 449 s on 16 vCPUs (AMD EPYC).", "rev-vdW-DF2 search for a saddle and its ends in our DFT code, with the learned potential PET-MAD choosing the steps (68 atoms): 420 s on 16 vCPUs (AMD EPYC).", "rev-vdW-DF2 relaxation of a slab in our DFT code (54 atoms): 18 s on 16 vCPUs (AMD EPYC).", "rev-vdW-DF2 single point on a slab in our DFT code, with a search for lower electronic states, 2 runs (54 atoms): 10 to 330 s each on 16 vCPUs (AMD EPYC, Intel Xeon).", "r²SCAN+rVV10 single point on a slab in our DFT code, with a search for lower electronic states (54 atoms): 227 s on 16 vCPUs (Intel Xeon).", "optB88-vdW single point on a slab in our DFT code, with a search for lower electronic states (54 atoms): 75 s on 16 vCPUs (Intel Xeon).", "RPBE single point on a slab in our DFT code, with a search for lower electronic states (54 atoms): 42 s on 16 vCPUs (Intel Xeon).", "rev-vdW-DF2 relaxation of a held top in our DFT code, with the learned potential PET-MAD choosing the steps (68 atoms): 240 s on 16 vCPUs (Intel Xeon)."]}